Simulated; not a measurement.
{"formula": "RbAuPSeS2", "space_group": "C2/m", "property": "orbital make-up of the electronic states", "method": {"name": "r²SCAN+rVV10, with Löwdin's projections of the states", "program": "our DFT code", "known_error": "In our tests on 61 crystals, our DFT code and VASP agreed within 0.05 eV on a centre and 1 point on a share nine times in ten, but another choice of orbitals often changes a share by 10 to 60% of itself, and typically moves a centre by 0.1 eV, or by 0.3 for an early metal's d and 0.7 for a metal's p."}, "notes": ["Our DFT code projects the states on free atoms' orbitals, made orthogonal by Löwdin's method, and our own script averages over energy, so counts and shares are approximate.", "A shell's centre is the mean energy of the middle 80% of its filled states, over all its element's atoms, and its marks are the means around their 10% and 90% points. Its count includes its share of the bonds, so a formally empty shell has one too.", "Energies are from the valence-band top, and states are counted down to −12 eV, or −17 for Rb 4p, P 3p, Se 4p and S 3p. A shell may have gaps between its marks, so its centre is a mean and needn't be a level. Weight in a distant band can pull a mark far out, and the centre too.", "The shares of the highest filled and the lowest empty state are means over any states that are degenerate with them. Those within 0.3 eV can differ, since a flatter band nearby can outweigh that state.", "These states are calculated without spin–orbit coupling, which would split Au 5d, Rb 4p and Se 4p.", "The remaining notes are on the crystal's structure and ground state.", "The gap in r²SCAN+rVV10 is typically 20 to 30% too narrow, by our tests."], "caution": "Some of these results are doubtful; see the notes after them.", "structure": {"cell": {"a": 12.237, "b": 6.999, "c": 7.922, "beta": 114.25}, "sites": [["Rb", "4i", 0.2048, 0, 0.7204], ["Au", "4g", 0, 0.2506, 0], ["P", "4i", 0.4709, 0, 0.3447], ["Se", "4i", 0.2799, 0, 0.2034], ["S", "8j", 0.056, 0.2546, 0.315]], "relaxed_in": "r²SCAN+rVV10", "starting_structure": "a calculated one from the Open Quantum Materials Database"}, "values": {"filled_shells": {"Rb 4p": {"electrons_per_atom": 6.0, "centre_eV": -10.16, "lower_mark_eV": -10.3, "upper_mark_eV": -10.0}, "Au 5d": {"electrons_per_atom": 9.6, "centre_eV": -3.11, "lower_mark_eV": -4.9, "upper_mark_eV": -1.6}, "P 3p": {"electrons_per_atom": 3.0, "centre_eV": null, "lower_mark_eV": null, "upper_mark_eV": -2.6}, "Se 4p": {"electrons_per_atom": 4.6, "centre_eV": -1.62, "lower_mark_eV": -5.5, "upper_mark_eV": -0.3}, "S 3p": {"electrons_per_atom": 4.6, "centre_eV": -3.11, "lower_mark_eV": -6.8, "upper_mark_eV": -0.8}}, "shares_within_0.3_eV_of_the_valence_band_top_percent": {"Se 4p": 55, "S 3p": 34, "Au 5d": 7, "P 3p": 1, "the rest": 4}, "shares_within_0.3_eV_of_the_conduction_band_bottom_percent": {"S 3p": 17, "P 3p": 15, "Se 4p": 8, "Au 5d": 3, "the rest": 58}, "shares_of_the_highest_filled_state_percent": {"Se 4p": 49, "S 3p": 44, "Au 5d": 6, "the rest": 2}, "shares_of_the_lowest_empty_state_percent": {"S 3p": 20, "P 3p": 10, "Se 4p": 6, "Au 5d": 3, "the rest": 61}}, "ground_state": {"method": "r²SCAN+rVV10", "program": "our DFT code", "energy_above_hull_meV_per_atom": 2, "magnetic_order": "none"}, "notes_on_the_results": {"notes": ["Part of P 3p lies far down, among the s bands, which pull its lower mark down to −13.4 eV, and can pull its centre too, which comes out at −6.91 eV, so neither is given as a value.", "The highest energy at which Rb 4p holds most of the states is −9.92 eV, with no empty range between that and the next filled states.", "The rest of the states lies in shells that aren't named, such as most elements' outer s, or in no orbital, as between the atoms. At the conduction-band bottom it is so large that the named shells are a poor description. Most metals' empty p shells aren't projected on, so their neighbours' counts and shares take in part of that weight."]}, "run_times": {"this_property": ["Our DFT code, r²SCAN+rVV10 single point with density of states (12 atoms, 100 k-points, 800-point k-mesh for the density of states): 25 s on 16 vCPUs (AMD EPYC)."]}}